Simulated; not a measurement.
{"formula": "AgCuHgSnTe4", "space_group": "I-4", "property": "surface energy and work function", "of": {"face": "(0 0 1)", "terminations": ["half a plane of AgCu, with 2 Te at 1.41 Å beneath it as cut", "half a plane of AgCu, with 2 Te at 1.41 Å beneath it as cut"]}, "method": {"name": "r²SCAN+rVV10 on a slab", "program": "dft", "known_error": "In our r²SCAN tests, work functions were 0.2 eV too low on average and up to 0.7 (37 faces of 16 crystals), and five elements' mean surface energies within 21% of measurement; compounds' are untested."}, "notes": ["The surface stress is rough: in our test on one face of a metal, it went from 0.8 to 1.9 N/m with the mesh and the thickness.", "The cut leaves half of one plane on each side, and a face that ends in a whole plane can have very different values.", "The cut breaks 4.9 Ag–Te (2.76 Å) and 4.9 Cu–Te (2.55 Å) bonds per nm², for the two new faces together.", "The slab's two sides end in the same planes, but their atoms may lie differently, so its energy and stress are their means, and any pair of numbers has one for each.", "The slab is bare and stoichiometric. A learned potential (PET-OMat) chose its cut and starting positions, from which r²SCAN+rVV10 relaxed it, with its middle held. A reconstruction may have been missed, and no other thickness was tried.", "The values leave out spin–orbit coupling.", "The remaining notes are on the crystal's structure and ground state.", "r²SCAN+rVV10 puts Cu's and Ag's filled d levels too high, so such a compound's gap is typically 0.6 to 1.1 eV too narrow, and can close."], "caution": "Some of these results are doubtful; see the notes after them.", "values": {"mean_surface_energy_J_per_m2": 0.49, "work_function_eV": null, "mean_tensile_surface_stress_averaged_over_directions_N_per_m": 0.2, "outer_atoms_move_out_from_slab_middle_A": [{"Ag": -1.01, "Cu": -1.14}, {"Ag": -1.03, "Cu": -1.15}]}, "structure": {"cell": {"a": 6.367, "c": 12.411}, "sites": [["Ag", "2a", 0, 0, 0], ["Cu", "2b", 0, 0, 0.5], ["Hg", "2c", 0, 0.5, 0.25], ["Sn", "2d", 0, 0.5, 0.75], ["Te", "8g", 0.2331, 0.2397, 0.6133]], "relaxed_in": "r²SCAN+rVV10", "starting_structure": "a calculated one from the Open Quantum Materials Database", "slab": {"atoms": 48, "thickness_A": 18.6, "surface_cell": {"a": 6.37, "b": 12.73, "gamma": 90.0}}}, "ground_state": {"method": "r²SCAN+rVV10", "program": "dft", "energy_above_hull_meV_per_atom": 10, "magnetic_order": "none"}, "notes_on_the_results": {"notes": ["The crystal has next to no gap, but the slab has one of 0.27 eV, and its Fermi level is taken at the middle of that. So its levels are unreliable, and aren't given as values.", "Relaxing moves Cu atoms by up to 1.2 Å, so the values are of a face that has rearranged, and may no longer end as it was cut.", "Another cut of this face gives 0.58 J/m², as the mean of its two sides.", "Another cut of this face gives 0.55 J/m², as the mean of its two sides."]}, "run_times": {"this_property": ["The learned potential PET-OMat, first guess at the structure, which DFT may not use (8 atoms): 8 s on 4 vCPUs (AMD EPYC).", "The learned potential PET-OMat, screening and relaxations of candidate slabs, 3 runs (at most 112 atoms): from 68 s (1 face) to 3.8 min (14 faces) on 16 vCPUs, summing to 6.3 min.", "r²SCAN+rVV10 relaxation in a fixed cell, 7 runs (cell with vacuum): from 79 s (24 atoms, 20 k-points, 5 steps) to 8.9 min (48 atoms, 20 k-points, 12 steps) on 16 vCPUs (AMD EPYC), summing to 31 min.", "r²SCAN+rVV10 single point, 12 runs: from 52 s (8 atoms, 864 k-points) to 4.1 min (48 atoms, 40 k-points, cell with vacuum) on 16 vCPUs (AMD EPYC), summing to 30 min.", "r²SCAN+rVV10 single point with band energies, 4 runs (cell with vacuum): from 2.7 min (24 atoms, 72 k-points, bands at 20 k-points) to 5.4 min (48 atoms, 45 k-points, bands at 17 k-points) on 16 vCPUs (AMD EPYC), summing to 18 min.", "Together these used 23 vCPU-hours.", "These runs were for 7 cuts of its faces together."]}}